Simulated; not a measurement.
{"formula": "VPd3", "space_group": "Pm-3m", "property": "lattice thermal conductivity", "of": {"temperature_K": 600}, "method": {"name": "the phonons' Boltzmann equation with three-phonon, four-phonon and isotope scattering but none by electrons or spins, and wave-like tunnelling between branches, on forces from r²SCAN", "program": "The DFT code, phono3py 4.13 and FourPhonon 1.3, with our own scripts for the force constants", "known_error": "In our test on six metals, against the lattice's part in published calculations that have the electrons' scattering, three came within 15% and three were about 2 to 4 times too high, and four carbides and nitrides that we checked for their high values were 4 to 9 times too high."}, "notes": ["The conductivity is a mean over directions, for the perfect lattice as it is at 0 K, whether or not that survives to this temperature.", "The force constants were fitted to the forces in 54 randomly displaced supercells, without the long-range forces of Born charges, which need a gap.", "The forces are those of the antiferromagnetic state that was calculated, at 0 K. Heat that the spins carry is left out, and so is their scattering of phonons. That scattering would lower the lattice's part, above all where the spins are disordered.", "In r²SCAN the crystal has no gap, or one of under 0.1 eV. Heat that electrons carry, which is most of a good metal's, is left out, and so is their scattering of phonons. In our test, InAs, InSb and black phosphorus, whose calculated gaps are under 0.1 eV, came within 13% of their measured conductivities. Cu, TiC and θ-TaN came within 15% of the lattice's part in published calculations that have that scattering, but W was 4 times as high. Al was about 2 to 3.5 times as high as published even without it. TiN, HfN, TaC and NbC, which were checked for their high values, were 4 to 9 times as high as published lattice parts.", "The strongest bonds set the cubic forces' share, which says little of a loosely held atom.", "The carriers' medians are weighted by the heat that each mode carries, and that of the free path needn't be the product of the other two. These medians follow whichever modes still carry the heat, so more scattering can raise them.", "Branches are counted from the lowest at each wavevector.", "The phonons' mesh has 3,375 wavevectors, and a listed mode's share of the heat is that of all its equivalent wavevectors together. The modes nearest Γ also stand for the longer waves that the mesh misses, so their shares, and those of the lowest frequencies, depend on the mesh. The four-phonon rates are sampled at random, so the lifetime and share of a mode that is scattered mostly that way can be far off.", "Tunnelling between branches is in the conductivity, and is left out of the shares of the heat and of the medians. Tunnelling isn't calculated again for any figure in grains, with one isotope or without four-phonon scattering.", "The grains' walls are taken to scatter every phonon.", "The heat capacity and the diffusivity too are the vibrations' alone.", "The supercells' electrons are smeared by 0.2 eV, which weakens any anomaly that comes from the Fermi surface.", "Wavevectors q are in the reciprocal axes of the conventional cell.", "The remaining notes are on the crystal's structure and ground state.", "r²SCAN can give a metal moments that are too large, or that the real one lacks, and can choose the wrong order."], "values": {"conductivity_W_per_m_K": 2.7, "isotopically_pure_conductivity_W_per_m_K": 2.7, "conductivity_in_100_nm_grains_W_per_m_K": 2.4, "lattice_thermal_diffusivity_mm2_per_s": 0.94, "isochoric_heat_capacity_MJ_per_m3_K": 2.81, "heat_carriers": {"median_free_path_nm": 3.9, "median_speed_km_per_s": 2.3, "median_lifetime_ps": 1.7, "percent_of_heat_capacity_that_carries_half_the_heat": 4.1}, "frequency_below_which_heat_is_carried_cm-1": {"50%": 86, "90%": 156}, "percent_of_heat_by_frequency_cm-1": {"0 to 20": 5, "20 to 40": 13, "40 to 60": 12, "60 to 80": 15, "80 to 100": 17, "100 to 120": 13, "120 to 140": 8, "140 to 160": 9, "160 to 180": 4, "over 180": 5}, "percent_of_heat_by_branch": {"1": 20, "2": 21, "3": 32, "4": 5, "5": 2, "6": 6, "7 to 12": 13}, "modes_that_carry_the_most_heat": [{"branch": 3, "at": "q = (1/15, 0, 0)", "equivalent_wavevectors": 6, "frequency_cm-1": 28, "speed_km_per_s": 4.7, "lifetime_ps": 28, "percent_of_heat": 6.2}, {"branch": 3, "at": "q = (1/15, 1/15, 0)", "equivalent_wavevectors": 12, "frequency_cm-1": 44, "speed_km_per_s": 5.1, "lifetime_ps": 7.7, "percent_of_heat": 3.4}, {"branch": 3, "at": "q = (2/15, 1/15, 0)", "equivalent_wavevectors": 24, "frequency_cm-1": 65, "speed_km_per_s": 4.7, "lifetime_ps": 3.4, "percent_of_heat": 2.0}, {"branch": 1, "at": "q = (2/15, 1/15, 0)", "equivalent_wavevectors": 24, "frequency_cm-1": 31, "speed_km_per_s": 3.2, "lifetime_ps": 6.1, "percent_of_heat": 1.6}, {"branch": 1, "at": "q = (1/15, 1/15, 0)", "equivalent_wavevectors": 12, "frequency_cm-1": 16, "speed_km_per_s": 2.0, "lifetime_ps": 23, "percent_of_heat": 1.5}, {"branch": 3, "at": "q = (1/5, 2/15, 1/15)", "equivalent_wavevectors": 48, "frequency_cm-1": 104, "speed_km_per_s": 3.7, "lifetime_ps": 2.4, "percent_of_heat": 1.5}, {"branch": 2, "at": "q = (1/15, 0, 0)", "equivalent_wavevectors": 6, "frequency_cm-1": 18, "speed_km_per_s": 3.2, "lifetime_ps": 16, "percent_of_heat": 1.5}, {"branch": 1, "at": "q = (1/15, 0, 0)", "equivalent_wavevectors": 6, "frequency_cm-1": 18, "speed_km_per_s": 3.2, "lifetime_ps": 16, "percent_of_heat": 1.5}], "heat_capacity_weighted_anharmonic_linewidth_percent_of_frequency": 3.8, "cubic_forces_at_classical_thermal_displacements_percent_of_harmonic": 24, "four_phonon_percent_of_heat_carrying_phonons_scattering": 15, "tunnelling_percent_of_conductivity": 10}, "structure": {"cell": {"a": 3.877}, "sites": [["V", "1a", 0, 0, 0], ["Pd", "3c", 0, 0.5, 0.5]], "relaxed_in": "r²SCAN", "starting_structure": "a calculated one from the Materials Project"}, "ground_state": {"method": "r²SCAN", "program": "dft", "energy_above_hull_meV_per_atom": 0, "magnetic_order": "antiferromagnetic"}, "notes_on_the_results": {"notes": ["The conductivity would be 19% higher without four-phonon scattering, and 1% lower in the relaxation-time approximation.", "Our own correction for the longest sound waves, which phono3py's mesh samples poorly, gives 6% of the conductivity.", "A separate calculation of its harmonic spectrum, by frozen waves, found no imaginary mode at its own wavevectors."]}, "run_times": {"this_property": ["Drawing of randomly displaced supercells: 1 s on 4 vCPUs (AMD EPYC).", "r²SCAN single point, 58 runs (spin-polarised): from 80 s (24 atoms, 60 k-points) to 9.3 min (40 atoms, 50 k-points) on 16 vCPUs, summing to 3.6 h.", "phono3py and FourPhonon, phonon Boltzmann transport with three-phonon scattering and randomly sampled four-phonon processes, after a fit of force constants to given forces (4 atoms, 3,375 three-phonon q-points): 86 s on 16 vCPUs (AMD EPYC).", "Together these used 58 vCPU-hours."]}}